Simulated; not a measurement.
{"formula": "Cs2TlAcCl6", "space_group": "P2_1/c", "property": "Bader charges", "method": {"name": "r²SCAN+rVV10, with Bader's analysis of the density", "program": "our DFT code", "known_error": "In our tests on over 100 crystals, our DFT code's and VASP's mean charges of an element differed by 0.01 e in the median, and by about 0.3 e at most, in perchlorates, where our DFT code's match a calculation with all the electrons."}, "notes": ["A Bader charge is not an oxidation state: in a salt it's usually smaller, and in an alloy it also counts how the atoms share the space.", "Our own script averages the atoms' charges, and gives any maximum of the density on a bond between two like atoms of a non-metal or metalloid to those atoms.", "The values leave out spin–orbit coupling.", "The remaining notes are on the crystal's structure and ground state.", "Without spin–orbit coupling, the gap in r²SCAN+rVV10 of a halide of Tl or Pb is typically about 10% too narrow.", "With spin–orbit coupling a gap in r²SCAN+rVV10 is usually too narrow, so it needn't be nearer the real one than the gap without."], "structure": {"cell": {"a": 7.718, "b": 8.535, "c": 13.511, "beta": 122.45}, "sites": [["Cs", "4e", 0.2159, 0.0794, 0.7505], ["Tl", "2a", 0, 0, 0], ["Ac", "2d", 0.5, 0, 0.5], ["Cl", "4e", 0.147, 0.1772, 0.4543], ["Cl", "4e", 0.2726, 0.712, 0.4455], ["Cl", "4e", 0.3647, 0.0357, 0.2581]], "relaxed_in": "r²SCAN+rVV10", "starting_structure": "a calculated one from the Alexandria database"}, "values": {"mean_charges_e": {"Cs": 0.88, "Tl": 0.75, "Ac": 2.24, "Cl": -0.79}, "mean_basin_volumes_Å3": {"Cs": 39.7, "Tl": 31.9, "Ac": 24.3, "Cl": 37.7}}, "ground_state": {"method": "r²SCAN+rVV10", "program": "our DFT code", "energy_above_hull_meV_per_atom": 64, "magnetic_order": "none"}, "notes_on_the_results": {"notes": ["The basins leave out 4% of the cell, where the density is under 0.001 electrons per bohr³."]}, "run_times": {"this_property": ["Our DFT code, r²SCAN+rVV10 single point with Bader charges (20 atoms, 60 k-points): 53 s on 16 vCPUs (Intel Xeon)."]}}